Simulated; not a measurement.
{"formula": "Sr2MgAs2", "space_group": "Ibam", "property": "band gap under pressure", "method": {"name": "r²SCAN+rVV10, from cells of slightly less and more volume with the shape and atoms relaxed, at 0 K", "program": "dft", "known_error": "In our tests of r²SCAN on nine mostly stiff crystals without moments, the gap's dE/d ln V was on average 1.0 eV from the measured one and its dE/dP 7 meV per GPa, though a soft crystal's error per GPa can be many times that."}, "notes": ["The remaining notes are on the crystal's structure and ground state.", "The gap in r²SCAN+rVV10 is typically 20 to 30% too narrow, by our tests."], "structure": {"cell": {"a": 6.97, "b": 12.662, "c": 6.384}, "sites": [["Sr", "8j", 0.1719, 0.3568, 0], ["Mg", "4a", 0, 0, 0.25], ["As", "8j", 0.2238, 0.1126, 0]], "relaxed_in": "r²SCAN+rVV10", "starting_structure": "a calculated one from the Alexandria database"}, "values": {"gap_slope_with_pressure_meV_per_GPa": -40.6, "gap_slope_with_log_volume_eV": 1.84, "least_direct_gap_slope_with_log_volume_eV": 1.84, "hydrostatic_bulk_modulus_GPa": 45.4}, "ground_state": {"method": "r²SCAN+rVV10", "program": "dft", "energy_above_hull_meV_per_atom": 26, "band_gap_eV": 1.58, "magnetic_order": "none"}, "notes_on_the_results": {"notes": ["With 2% less and more volume (steps of 0.02 in ln V), and the shape and atoms relaxed, the pressure changes by +0.95 and −0.87 GPa, which is a bulk modulus of 45.4 GPa. Each 1% of volume changes a by 0.51%, b by 0.19% and c by 0.30%.", "The r²SCAN+rVV10 gap changes by −38 meV when squeezed and by +36 meV when stretched, so dE/d ln V is 1.84 eV and dE/dP is −40.6 meV per GPa.", "The gap stays direct, so the least direct gap has nearly the same slope.", "The remaining notes are on the crystal's structure and ground state.", "The crystal lies 26 meV per atom above another structure of this formula, one from OQMD in space group Cmc2_1."]}, "run_times": {"this_property": ["r²SCAN+rVV10 relaxation in a fixed cell, 6 runs (10 atoms, 147 k-points): from 10 s (2 steps) to 20 s (4 steps) on 16 vCPUs (AMD EPYC), summing to 80 s.", "r²SCAN+rVV10 single point with band energies, 3 runs (10 atoms, 32 k-points, bands at 38 k-points): 14 to 18 s each on 4 vCPUs (AMD EPYC), summing to 47 s.", "Together these used 24 vCPU-minutes."]}}